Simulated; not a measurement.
{"property": "migration barrier of a dopant or an impurity", "host": "ZnO", "host_structure": "wurtzite", "guest": "Ta", "defect": "interstitial Ta", "charge": 3, "unpaired_electrons": 0, "choice_of_charge": "A rough first look in r²SCAN tried the charges +5, +4, +3 and +2, and set aside +4 and +2, for which it had no lowest form that held its carriers. This one was taken as the lowest of the rest over part of the gap. It needn't be the stable one at a given Fermi level.", "definition": "The highest point of the lowest path that was found on which the guest can travel without end in at least one direction, counted from the defect's lowest form (a form is a relaxed local minimum), at a fixed charge and spin. As for diffusion in equilibrium, the path needn't pass through that form, though a guest that starts there has to get out of it first. The guest may take a host atom's site while that atom stays beside it (within 3.3 Å for the lowest form, unless the path has a lower one, and about 4.7 Å on the way, or 0.3 Å more in the larger cell). It leaves out the energy to form the defect, and any trapping at others.", "method": "Plane-wave PAW DFT in our DFT code, on the host's r²SCAN lattice, with the supercell fixed and all atoms free. Forms were relaxed from many starts and joined by climbing-image elastic bands, in r²SCAN at 420 eV, in 96 sites with one mean-value k-point. The search then went on from its low forms and hops in 300 sites with one mean-value k-point. In all it took 207 relaxations and 166 bands in r²SCAN. r²SCAN's barrier is from single points on the deciding structures, at 520 eV with 2×2×2 k-points. HSE06's adds to each of those the change from r²SCAN to HSE06 in the 96-site cell, where both relaxed the forms and the bands. HSE06 had no search of its own. The barrier has no spin polarisation. Single points at 420 eV, with the searches' k-points, then tested the lowest form and the highest saddle against r²SCAN's triplet and, if that lay under 2.5 eV above, against a start with opposite spins. Warnings about magnetism can come from those. A charged cell has a uniform background, and no correction, which would nearly cancel in a barrier. There is no zero-point, thermal, spin–orbit or added dispersion term.", "known_errors": "Against measured barriers of interstitials, r²SCAN missed 13 in covalent semiconductors, mostly silicon, by 0.11 eV on average (at worst 0.75 too low); 5 of H, Li and He in TiO₂, SnO₂ and In₂O₃ by 0.42 eV on average (at worst 1.15 too low); and 10 loosely measured ones, most in nitrides, by 0.43 eV on average (at worst 1.15 too low). HSE06 did about as well. None was of a halogen or in HfO₂, ZrO₂ or Al₂O₃, and a measured barrier can include trapping or be along a harder direction. The search can miss a lower form or path. A second one, with other random starts and twice the effort, moved 3 of 97 barriers by over 0.1 eV. VASP, on the same structures, came within 0.02 eV of 18 r²SCAN barriers of closed-shell defects in hosts with a gap, on average, and 0.11 at worst.", "doubts": ["Some of these results are doubtful; see the notes after them."], "migration_barrier_eV": {"r2SCAN": 1.26, "HSE06": 1.48}, "r2SCAN_barrier_is_for_travel": "within the (0 0 1) plane", "directions": {"about": "These are r²SCAN's as relaxed, and those by extent count from form A. Directions and planes are in the conventional cell, and stand for their equivalents, which together may span more dimensions than one path does. All but the lowest had a lighter search, and so are upper bounds.", "r2SCAN_barriers_by_extent_of_travel_eV": {"within the (0 0 1) plane": 1.24}, "if_it_never_rests_on_a_host_site": {"r2SCAN_barrier_eV": 1.11, "from_a_form_whose_r2SCAN_energy_is_eV": 0.15, "which_is": "Ta between the sites. Nearest to the guest are 6 O at 1.95 to 2.08 Å."}}, "path": {"about": "Structures and energies here are r²SCAN's as relaxed, before the final single points, and energies count from form A. A letter stands for all of a form's copies by symmetry, and a hop may be taken either way. Up to five of the lowest forms are listed, with those on the path. Other atoms than those named may lie well off their sites.", "forms": {"A": {"r2SCAN_energy_eV": 0.0, "is": "Ta on a site of Zn, with a displaced Zn atom 2.7 Å from it. Nearest to the guest are 4 O at 1.88 to 1.93 Å."}, "B": {"r2SCAN_energy_eV": 0.0, "is": "Ta on a site of Zn, with a displaced Zn atom 3.3 Å from it. Nearest to the guest are 4 O at 1.86 to 1.87 Å."}, "C": {"r2SCAN_energy_eV": 0.11, "is": "Ta on a site of Zn, with a displaced Zn atom 2.6 Å from it. Nearest to the guest are 4 O at 1.88 to 1.93 Å."}, "D": {"r2SCAN_energy_eV": 0.15, "is": "Ta between the sites. Nearest to the guest are 6 O at 1.95 to 2.08 Å."}, "E": {"r2SCAN_energy_eV": 0.38, "is": "Ta 0.9 Å from a site of Zn, with a displaced Zn atom 2.6 Å from it. Nearest to the guest are 4 O at 1.84 to 2.03 Å."}, "F": {"r2SCAN_energy_eV": 0.84, "is": "Ta between the sites. Nearest to the guest are 3 O at 1.93 to 1.95 Å and 2 O at 2.32 Å."}, "G": {"r2SCAN_energy_eV": 1.05, "is": "Ta between the sites, with a displaced Zn atom 2.6 Å from it. Nearest to the guest are 4 O at 1.91 to 2.04 Å."}}, "hops": [{"hop": 1, "between": ["A", "G"], "largest_moves": "Ta by 1.2 Å", "r2SCAN_energies_along_it_eV": [0.0, 0.37, 1.04, 1.11, 1.19, 1.1, 1.05]}, {"hop": 2, "between": ["F", "G"], "largest_moves": "Zn by 1.6 Å and Ta by 0.5 Å", "r2SCAN_energies_along_it_eV": [0.84, 0.9, 1.01, 1.1, 1.11, 1.05]}, {"hop": 3, "between": ["D", "F"], "largest_moves": "Zn by 1.0 Å, Zn by 1.0 Å, Zn by 1.0 Å and Ta by 0.7 Å", "r2SCAN_energies_along_it_eV": [0.15, 0.28, 0.6, 0.85, 1.24, 0.94, 0.84], "is_the_highest": true}, {"hop": 4, "between": ["A", "A"], "largest_moves": "Zn by 0.9 Å, Zn by 0.8 Å and Zn by 0.8 Å", "r2SCAN_energies_along_it_eV": [0.0, 0.11, 0.15, 0.11, 0.0]}], "a_sequence_of_hops_that_repeats": [1, 2, 3, 3, 2, 1, 4], "at_the_highest_saddle": "Nearest to the guest are 5 O at 1.88 to 2.13 Å."}, "r2SCAN_as_relaxed_by_sites_in_the_supercell_eV": {"96": 1.29, "300": 1.25, "96, for the larger cell's form and saddle": 1.12}, "structures": {"about": "The cells are the host's r²SCAN ones. The atoms are those within 4.5 Å of the guest, in Å from it, as r²SCAN relaxed them. The saddle needn't lie beside the lowest form.", "space_group": "P6_3mc (186)", "conventional_cell_ang": [[3.235, 0.0, 0.0], [-1.618, 2.802, 0.0], [0.0, 0.0, 5.211]], "supercell_ang": [[0.0, 0.0, -15.634], [8.088, -14.008, 0.0], [-8.088, -14.008, 0.0]], "lowest_form": ["Ta 0.00 0.00 0.00", "O -1.61 -0.73 -0.64", "O 1.62 -0.45 -0.86", "O -0.05 0.20 1.90", "O -0.05 1.87 -0.49", "Zn 0.44 -2.37 1.21", "O -0.09 0.13 -3.17", "Zn 1.57 -2.66 -0.83", "Zn -1.71 -2.83 -0.01", "Zn -0.05 2.03 -2.64", "Zn 3.34 0.18 0.07", "Zn -1.73 -0.85 -2.77", "Zn -1.73 -0.90 2.77", "Zn 1.67 2.97 0.09", "Zn -3.41 0.16 0.08", "Zn 1.63 -0.72 -2.95", "Zn -1.74 2.98 0.10", "Zn -0.04 2.10 2.75", "Zn 1.77 -0.86 2.91", "O -1.53 -2.75 2.05", "O 3.18 0.08 2.03", "O -3.23 0.07 2.03", "O 3.22 2.01 -0.57", "O -0.12 -3.78 -0.71", "O -3.26 1.97 -0.57", "O 1.59 2.90 2.04", "O -1.66 2.91 2.05", "O 1.49 -2.81 2.69", "O 1.57 -2.70 -2.99"], "highest_saddle": ["Ta 0.00 0.00 0.00", "O 0.00 -1.26 1.39", "O -1.54 -0.30 -1.23", "O 1.54 -0.30 -1.23", "O 1.44 1.16 1.06", "O -1.44 1.16 1.07", "O 0.00 2.14 -1.26", "Zn 0.00 -1.89 -1.72", "Zn -1.90 1.73 -0.89", "Zn 1.91 1.72 -0.89", "Zn 1.90 -0.52 2.15", "Zn -1.90 -0.52 2.16", "Zn 0.00 2.35 1.96", "Zn -3.27 -1.44 -0.72", "Zn 3.28 -1.44 -0.72", "O -3.26 -1.46 1.24", "O 3.26 -1.46 1.24", "Zn 0.00 -3.36 1.88", "Zn -1.68 -0.45 -3.50", "Zn 1.68 -0.45 -3.50", "O 0.00 -1.50 -3.73", "O 0.00 -3.73 -1.62", "Zn 0.00 2.32 -3.35", "Zn 0.00 4.20 -0.74", "O 0.00 4.12 1.22", "O 1.63 -0.51 4.01", "O -1.63 -0.51 4.01", "Zn -3.32 2.32 1.88", "Zn 3.32 2.33 1.88", "O -1.63 1.41 -3.92", "O 1.64 1.41 -3.92", "O 0.00 2.27 3.87", "O -3.47 2.45 -1.48", "O 3.47 2.45 -1.48"]}, "notes_on_the_results": {"doubts": ["In r²SCAN a form with the displaced host atom further from the guest, or the host further rearranged, lies up to 0.6 eV below the lowest compact form. It isn't the zero here, so the barrier may be too low by that much, or the defect may break up before it travels.", "In r²SCAN, at the highest saddle, a mostly filled level lies 0.18 eV above the host's conduction edge, so with that method's gap the defect may not hold this charge there."]}, "warnings_in_any_run_including_those_set_aside": {"cutoff_below_recommended": "The cutoff of 420 eV is below the recommended 500 eV.", "changed_orbitals": "An atom's p, d or f electrons moved to other orbitals or atoms between two SCF runs.", "lost_moment": "An atom or the cell lost its initial magnetic moment.", "changed_spin": "The magnetic moment of an atom or the cell changed by 0.0 Bohr magnetons between two SCF runs.", "neb_end_point": "The last end point is at least 0.136 eV higher than another geometry on the same side of the energy maximum, so the barrier from this end point is underestimated.", "neb_electronic_states": "The barrier may be based on energies from two different electronic states.", "barrier_in_doubt": "The path is highest at an end point, so it has no barrier, to the accuracy of force_tolerance.", "gap_may_close": "The band gap may be spurious or overestimated because this calculation uses exact exchange with too few k-points."}, "run_times": ["a first look at one charge, with several r²SCAN relaxations side by side, in our DFT code (97 atoms): 677 s on 16 vCPUs (AMD EPYC).", "a stretch of the search, which is many r²SCAN relaxations and elastic bands, in our DFT code, 13 runs (97 to 301 atoms): 1,322 to 9,410 s each on 16 vCPUs (AMD EPYC).", "r²SCAN single point, in our DFT code, 2 runs (97 atoms): 17 to 19 s each on 16 vCPUs (AMD EPYC).", "r²SCAN single point, at the higher cutoff and on the finer mesh, in our DFT code, 8 runs (301 atoms): 404 to 570 s each on 16 vCPUs (AMD EPYC).", "relaxations in r²SCAN and then in HSE06, in our DFT code, 3 runs (97 atoms): 98 to 150 s each on 16 vCPUs (AMD EPYC).", "elastic bands in r²SCAN and then in HSE06, with their ends' relaxations, in our DFT code, 5 runs (97 atoms): 594 to 1,045 s each on 16 vCPUs (AMD EPYC).", "HSE06 single point, in our DFT code (97 atoms): 77 s on 16 vCPUs (AMD EPYC).", "r²SCAN single points that test a closed shell against spin-polarised states, in our DFT code (301 atoms): 1,068 s on 16 vCPUs (AMD EPYC).", "r²SCAN and HSE06 single points that test a closed shell against spin-polarised states, in our DFT code, 2 runs (97 atoms): 495 to 587 s each on 16 vCPUs (AMD EPYC)."]}